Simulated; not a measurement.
{"formula": "C16H16FN3O4", "space_group": "P-1", "property": "electric field gradients and quadrupole couplings", "method": {"name": "r²SCAN+rVV10", "program": "dft", "known_error": "In our tests on 74 crystals, 83 quadrupole couplings of various elements lay typically 10% from the measured ones, and within 25% four times in five, though small ones can be far off."}, "notes": ["The gradients are for atoms at rest. Vzz is the tensor's principal value of largest size. A coupling is the size of eQVzz/h, for the isotope's tabulated quadrupole moment Q (Stone, IAEA, INDC(NDS)-0833, 2021). A site's number counts its element's sites in the structure's order.", "Our tests had no ²H, and no ¹⁴N in a molecule. Where water or a CH₃, NH₃ or NH₄ group turns, a measured coupling is an average, and can be far smaller.", "The remaining notes are on the crystal's structure and ground state.", "In a crystal of molecules, the gap in r²SCAN+rVV10 was typically 35 to 45% narrower than by G₀W₀ in our tests."], "caution": "Some of these results are doubtful; see the notes after them.", "values": {"sites": {"C1": {"Vzz_1e21_V_per_m2": -4.18, "asymmetry": 0.98}, "C2": {"Vzz_1e21_V_per_m2": 3.56, "asymmetry": 0.59}, "C3": {"Vzz_1e21_V_per_m2": 2.53, "asymmetry": 0.84}, "C4": {"Vzz_1e21_V_per_m2": -3.24, "asymmetry": 0.29}, "C5": {"Vzz_1e21_V_per_m2": 1.53, "asymmetry": 0.23}, "C6": {"Vzz_1e21_V_per_m2": 3.65, "asymmetry": 0.03}, "C7": {"Vzz_1e21_V_per_m2": 1.67, "asymmetry": 0.42}, "C8": {"Vzz_1e21_V_per_m2": 2.75, "asymmetry": 0.18}, "C9": {"Vzz_1e21_V_per_m2": 2.26, "asymmetry": 0.95}, "C10": {"Vzz_1e21_V_per_m2": 1.72, "asymmetry": 0.24}, "C11": {"Vzz_1e21_V_per_m2": -2.59, "asymmetry": 0.75}, "C12": {"Vzz_1e21_V_per_m2": 1.41, "asymmetry": 0.06}, "C13": {"Vzz_1e21_V_per_m2": 1.52, "asymmetry": 0.25}, "C14": {"Vzz_1e21_V_per_m2": -2.96, "asymmetry": 0.02}, "C15": {"Vzz_1e21_V_per_m2": -3.2, "asymmetry": 0.16}, "C16": {"Vzz_1e21_V_per_m2": 4.74, "asymmetry": 0.09}, "H1": {"Vzz_1e21_V_per_m2": 2.8, "asymmetry": 0.09, "isotope": "2H", "quadrupole_coupling_size_MHz": 0.194, "highest_NQR_line_MHz": 0.15}, "H2": {"Vzz_1e21_V_per_m2": 2.67, "asymmetry": 0.08, "isotope": "2H", "quadrupole_coupling_size_MHz": 0.184, "highest_NQR_line_MHz": 0.142}, "H3": {"Vzz_1e21_V_per_m2": 2.74, "asymmetry": 0.08, "isotope": "2H", "quadrupole_coupling_size_MHz": 0.189, "highest_NQR_line_MHz": 0.146}, "H4": {"Vzz_1e21_V_per_m2": 2.67, "asymmetry": 0.07, "isotope": "2H", "quadrupole_coupling_size_MHz": 0.184, "highest_NQR_line_MHz": 0.142}, "H5": {"Vzz_1e21_V_per_m2": 2.79, "asymmetry": 0.08, "isotope": "2H", "quadrupole_coupling_size_MHz": 0.193, "highest_NQR_line_MHz": 0.148}, "H6": {"Vzz_1e21_V_per_m2": 2.65, "asymmetry": 0.22, "isotope": "2H", "quadrupole_coupling_size_MHz": 0.183, "highest_NQR_line_MHz": 0.147}, "H7": {"Vzz_1e21_V_per_m2": 2.85, "asymmetry": 0.08, "isotope": "2H", "quadrupole_coupling_size_MHz": 0.197, "highest_NQR_line_MHz": 0.152}, "H8": {"Vzz_1e21_V_per_m2": 2.71, "asymmetry": 0.06, "isotope": "2H", "quadrupole_coupling_size_MHz": 0.187, "highest_NQR_line_MHz": 0.143}, "H9": {"Vzz_1e21_V_per_m2": 2.94, "asymmetry": 0.1, "isotope": "2H", "quadrupole_coupling_size_MHz": 0.203, "highest_NQR_line_MHz": 0.157}, "H10": {"Vzz_1e21_V_per_m2": 3.58, "asymmetry": 0.12, "isotope": "2H", "quadrupole_coupling_size_MHz": 0.247, "highest_NQR_line_MHz": 0.193}, "H11": {"Vzz_1e21_V_per_m2": 2.65, "asymmetry": 0.08, "isotope": "2H", "quadrupole_coupling_size_MHz": 0.183, "highest_NQR_line_MHz": 0.141}, "H12": {"Vzz_1e21_V_per_m2": 2.45, "asymmetry": 0.17, "isotope": "2H", "quadrupole_coupling_size_MHz": 0.169, "highest_NQR_line_MHz": 0.134}, "H13": {"Vzz_1e21_V_per_m2": 2.92, "asymmetry": 0.08, "isotope": "2H", "quadrupole_coupling_size_MHz": 0.202, "highest_NQR_line_MHz": 0.155}, "H14": {"Vzz_1e21_V_per_m2": 2.7, "asymmetry": 0.08, "isotope": "2H", "quadrupole_coupling_size_MHz": 0.187, "highest_NQR_line_MHz": 0.144}, "H15": {"Vzz_1e21_V_per_m2": 2.84, "asymmetry": 0.09, "isotope": "2H", "quadrupole_coupling_size_MHz": 0.197, "highest_NQR_line_MHz": 0.152}, "H16": {"Vzz_1e21_V_per_m2": 2.9, "asymmetry": 0.16, "isotope": "2H", "quadrupole_coupling_size_MHz": 0.201, "highest_NQR_line_MHz": 0.158}, "O1": {"Vzz_1e21_V_per_m2": 17.3, "asymmetry": 0.6, "isotope": "17O", "quadrupole_coupling_size_MHz": 10.7, "highest_NQR_line_MHz": 3.03}, "O2": {"Vzz_1e21_V_per_m2": 15.7, "asymmetry": 0.96, "isotope": "17O", "quadrupole_coupling_size_MHz": 9.75, "highest_NQR_line_MHz": 2.6}, "O3": {"Vzz_1e21_V_per_m2": 14.7, "asymmetry": 0.51, "isotope": "17O", "quadrupole_coupling_size_MHz": 9.13, "highest_NQR_line_MHz": 2.62}, "O4": {"Vzz_1e21_V_per_m2": 17.0, "asymmetry": 0.64, "isotope": "17O", "quadrupole_coupling_size_MHz": 10.5, "highest_NQR_line_MHz": 2.95}, "N1": {"Vzz_1e21_V_per_m2": -8.04, "asymmetry": 0.09, "Vzz_axis": "at 57° to its shortest bond (to C)", "isotope": "14N", "quadrupole_coupling_size_MHz": 3.97, "highest_NQR_line_MHz": 3.07}, "N2": {"Vzz_1e21_V_per_m2": -7.32, "asymmetry": 0.03, "Vzz_axis": "at 55° to its shortest bond (to C)", "isotope": "14N", "quadrupole_coupling_size_MHz": 3.62, "highest_NQR_line_MHz": 2.74}, "N3": {"Vzz_1e21_V_per_m2": -7.14, "asymmetry": 0.44, "Vzz_axis": "at 74° to the line to its nearest atom, an H", "isotope": "14N", "quadrupole_coupling_size_MHz": 3.53, "highest_NQR_line_MHz": 3.04}, "F": {"Vzz_1e21_V_per_m2": 27.6, "asymmetry": 0.16}}}, "structure": {"cell": {"a": 8.411, "b": 8.729, "c": 11.036, "alpha": 72.94, "beta": 69.66, "gamma": 75.59}, "sites": [["C", "2i", -0.0058, 0.2952, 0.4881], ["C", "2i", 0.0465, 0.144, 0.561], ["C", "2i", 0.0915, 0.7513, 0.0851], ["C", "2i", 0.1111, 0.8996, 0.2147], ["C", "2i", 0.1079, 0.3808, 0.3828], ["C", "2i", 0.1524, 0.596, 0.8017], ["C", "2i", 0.2101, 0.0004, 0.1033], ["C", "2i", 0.2178, 0.0742, 0.5248], ["C", "2i", 0.2348, 0.9666, 0.9796], ["C", "2i", 0.277, 0.1293, 0.1094], ["C", "2i", 0.2818, 0.3126, 0.3476], ["C", "2i", 0.3216, 0.0672, 0.8627], ["C", "2i", 0.3352, 0.1579, 0.4186], ["C", "2i", 0.3671, 0.2246, -0.0053], ["C", "2i", 0.3864, 0.194, 0.8692], ["C", "2i", 0.4717, 0.2845, 0.6362], ["H", "2i", 0.0456, 0.6482, 0.0798], ["H", "2i", 0.0143, 0.6438, 0.8274], ["H", "2i", 0.0623, 0.5014, 0.3314], ["H", "2i", 0.182, 0.5103, 0.8892], ["H", "2i", 0.1844, 0.5306, 0.7239], ["H", "2i", 0.2212, 0.7773, 0.8284], ["H", "2i", 0.2585, 0.1519, 0.2051], ["H", "2i", 0.2556, 0.9539, 0.5814], ["H", "2i", 0.3348, 0.0434, 0.7686], ["H", "2i", 0.3673, 0.5164, 0.2183], ["H", "2i", 0.3409, 0.2914, 0.6343], ["H", "2i", 0.4203, 0.3586, 0.0836], ["H", "2i", 0.47, 0.1046, 0.3905], ["H", "2i", 0.4491, 0.829, 0.3873], ["H", "2i", 0.471, 0.6141, 0.4352], ["H", "2i", 0.5228, 0.3608, 0.2416], ["O", "2i", 0.0724, 0.9378, 0.3328], ["O", "2i", 0.251, 0.7237, 0.7531], ["O", "2i", 0.4377, 0.3481, 0.9912], ["O", "2i", 0.4703, 0.2972, 0.7628], ["N", "2i", 0.0548, 0.776, 0.2075], ["N", "2i", 0.1738, 0.8395, 0.9726], ["N", "2i", 0.3986, 0.3936, 0.2369], ["F", "2i", 0.1732, 0.6392, 0.4764]], "relaxed_in": "r²SCAN+rVV10", "starting_structure": "a measured one from the Crystallography Open Database"}, "ground_state": {"method": "r²SCAN+rVV10", "program": "dft", "energy_above_hull_meV_per_atom": 256, "magnetic_order": "none"}, "notes_on_the_results": {"notes": ["By Löwdin's projections, N1's p orbital along the axis of Vzz holds 1.60 electrons, and the two across it 1.19 each on average; N2's p orbital along the axis of Vzz holds 1.55 electrons, and the two across it 1.19 each on average; N3's p orbital along the axis of Vzz holds 1.66 electrons, and the two across it 1.28 each on average. These counts move charge from anions to cations, so they compare only between sites with like neighbours, and to about 0.03 electron. In our tests such counts followed large changes of a gradient, but not always those of about 10%.", "Where the asymmetry is near 1, Vzz's sign and axis say little.", "The remaining notes are on the crystal's structure and ground state.", "Its volume ends 9% smaller than in the measured structure from which it began. The calculation leaves out thermal and zero-point expansion."]}, "run_times": {"this_property": ["r²SCAN+rVV10 single point with electric field gradients (80 atoms, 60 k-points): 63 s on 16 vCPUs (Intel Xeon).", "r²SCAN+rVV10 single point (80 atoms, 60 k-points): 78 s on 16 vCPUs (Intel Xeon).", "Together these used 38 vCPU-minutes."]}}